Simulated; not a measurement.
{"material": "amorphous Y₈₆La₈Al₆ oxide", "family": "amorphous high-κ oxides", "design": {"base": "Y", "second": "Al", "second_percent": 6, "third": "La", "third_percent": 8, "fourth": null, "fourth_percent": 0, "nitrogen": 0}, "nominal_atomic_percent": {"Al": 2.4, "La": 3.2, "O": 60.0, "Y": 34.4}, "method": "One cell of this glass, which learned potentials quenched from the melt and DFT then relaxed. One cell's values scatter about the glass's. Springs kept the hot anions from pairing. So fast a quench leaves more disorder than a real glass has, and the composition may really crystallise or unmix. VASP then calculated the cells in r²SCAN+rVV10 at one k-point, without spin. A cell counts as relaxed if no force is over 0.15 eV/Å. A learned potential proposes how the ions follow a strain or a field, and directions in which it slides are pinned. That can leave one cell's modulus a fifth too high. The moduli are Voigt's averages, an upper bound. Neighbours are counted within 1.32 times the cation's usual distance to its three nearest anions, and their means are over the cations. The mean bond length averages each kind of bond's median. The formation energy is from the elements' crystals and molecules, whose runs had their own cutoff and k-meshes, with no correction. The electrons' responses are plain r²SCAN's. The spectrum is of independent electrons on a finer mesh, with the empty bands raised by HSE06's shift. Tauc's line is fitted where α is 30,000 to 200,000 per cm, and no gap is given where it ends well below the cells' lowest transitions. The index is at 633 nm, from ε∞ in a finite field, with that spectrum's dispersion.", "check_against_measurements": {"summary": "Against measurements on dense films and bulk glasses of oxides and oxynitrides, this method's mean error, and its root-mean-square error in a change, were: density 1% low and 5% (45 cases); Young's modulus 18% low and 21% (29 cases); index 1% high and 3% (34 cases); dielectric constant κ 3% low and 37% (76 cases); Tauc gap 13% low and 23% (31 cases, and 1 with no value). Over amorphous materials of all sorts, they were 1% high and 2% for 50 bond lengths, and 1% high and 13% for 53 coordination numbers. No formation energy or thermal conductivity was compared.", "properties": {"density": {"bar": "met", "least_change_taken_as_resolved": "12%"}, "Young's modulus": {"bar": "missed, with an error in a change of 21% (23% among films), against a bar of 11% and 64% for predicting no change", "least_change_taken_as_resolved": "26%"}, "refractive index": {"bar": "missed, with an error in a change of 4.1% among films, against a bar of 3.5% and 19% for predicting no change", "least_change_taken_as_resolved": "7%"}, "dielectric constant κ": {"bar": "missed, with an error in a change of 37% (45% among films), against a bar of 15% and 90% for predicting no change", "least_change_taken_as_resolved": "57%"}, "Tauc gap": {"bar": "missed, with an error in a change of 23%, against a bar of 9% and 39% for predicting no change", "least_change_taken_as_resolved": "26%"}, "mean bond length": {"bar": "missed, with an error in a change of 2.7% among films, against a bar of 2% and 22% for predicting no change", "least_change_taken_as_resolved": "4%"}, "mean coordination number": {"bar": "missed, with an error in a change of 13% (15% among films), against a bar of 10% and 69% for predicting no change", "least_change_taken_as_resolved": "17%"}}}, "atoms_in_the_cell": {"Al": 2, "La": 3, "O": 60, "Y": 35}, "density_g_per_cm3": 5.066, "youngs_modulus_gpa": 105.435, "mean_coordination": 5.9, "mean_bond_length_angstrom": 2.277, "formation_energy_ev_per_atom": -3.747, "static_dielectric_constant": 17.34, "refractive_index": 1.975, "tauc_gap_ev": 4.999, "bulk_modulus_gpa": 94.186, "shear_modulus_gpa": 40.137, "electronic_dielectric_constant": 3.79, "hse06_gap_between_levels_at_gamma_ev": 4.505, "failures": [], "structure_from_the_learned_potential": {"cubic_cell_side_angstrom": 11.435, "positions_angstrom": {"Al": [[2.016, 1.559, 8.885], [7.793, 3.506, 6.172]], "La": [[5.515, 5.585, 8.182], [1.971, 6.907, 1.829], [11.06, 7.197, 8.302]], "O": [[8.935, 10.739, 8.053], [0.377, 0.869, 9.144], [0.278, 8.604, 6.29], [3.642, 6.412, 5.933], [10.461, 3.419, 8.857], [3.845, 3.719, 10.968], [5.511, 1.207, 8.067], [8.067, 2.439, 7.622], [0.57, 3.067, 6.416], [3.314, 9.214, 8.303], [8.006, 9.488, 10.541], [3.372, 7.952, 3.133], [6.329, 7.405, 6.997], [9.108, 8.037, 7.198], [6.437, 1.263, 11.128], [0.046, 0.152, 6.201], [6.513, 3.477, 2.048], [10.374, 10.766, 3.246], [0.805, 6.095, 3.608], [4.355, 3.637, 7.782], [6.001, 10.041, 7.56], [7.307, 9.028, 1.914], [5.11, 11.092, 2.218], [6.52, 4.302, 9.981], [3.445, 0.885, 4.42], [1.351, 1.526, 0.778], [6.418, 6.289, 1.307], [7.829, 5.044, 7.053], [9.079, 6.404, 9.915], [6.037, 0.633, 5.15], [5.473, 9.189, 4.453], [3.3, 1.039, 10.002], [8.632, 0.125, 5.334], [3.075, 3.443, 5.317], [9.957, 0.878, 0.079], [3.536, 6.537, 0.242], [0.849, 4.352, 0.634], [2.686, 0.817, 7.383], [3.48, 5.013, 2.639], [2.723, 9.424, 5.56], [9.352, 2.986, 5.447], [0.608, 6.546, 10.397], [8.598, 8.805, 4.486], [0.389, 2.442, 3.622], [0.077, 9.344, 8.922], [6.38, 6.205, 4.072], [3.283, 6.202, 8.804], [2.182, 10.465, 1.898], [9.362, 3.783, 11.202], [10.638, 9.484, 0.649], [6.2, 3.416, 5.288], [7.67, 0.731, 2.481], [6.027, 7.481, 9.774], [3.896, 2.257, 1.883], [1.75, 3.285, 9.099], [0.672, 5.827, 6.492], [9.223, 6.718, 1.522], [9.251, 5.641, 4.434], [4.682, 10.055, 10.903], [9.22, 3.246, 2.542]], "Y": [[2.278, 5.028, 10.358], [3.953, 7.963, 10.088], [10.48, 5.629, 0.123], [4.541, 4.955, 4.591], [4.615, 8.587, 6.402], [4.543, 1.943, 6.24], [5.573, 1.705, 3.132], [2.261, 4.418, 7.157], [9.482, 8.778, 2.418], [3.387, 0.469, 0.721], [5.196, 2.592, 9.741], [9.578, 1.487, 3.793], [4.446, 10.962, 8.881], [1.698, 7.346, 5.231], [1.942, 3.182, 2.162], [1.432, 10.167, 7.365], [7.155, 10.524, 3.977], [11.278, 2.507, 10.724], [7.483, 8.758, 8.441], [10.393, 1.909, 7.365], [8.007, 5.085, 2.738], [7.639, 7.371, 11.341], [9.918, 9.877, 6.001], [11.046, 4.512, 4.84], [8.542, 4.297, 9.117], [7.992, 6.897, 5.641], [6.575, 10.691, 0.507], [10.072, 10.5, 10.058], [8.149, 2.285, 0.841], [1.537, 1.516, 5.261], [7.292, 0.432, 7.078], [0.151, 11.208, 1.539], [5.581, 7.731, 2.781], [3.515, 10.253, 3.664], [4.959, 4.65, 1.019]]}}, "structure_relaxed_by_dft": {"cubic_cell_side_angstrom": 11.419, "positions_angstrom": {"Al": [[2.003, 1.559, 8.87], [7.782, 3.492, 6.168]], "La": [[5.508, 5.594, 8.171], [1.93, 6.911, 1.788], [11.068, 7.195, 8.264]], "O": [[8.932, 10.721, 8.041], [0.363, 0.883, 9.133], [0.3, 8.599, 6.263], [3.649, 6.384, 5.936], [10.439, 3.428, 8.859], [3.802, 3.675, 10.978], [5.501, 1.196, 8.057], [8.054, 2.431, 7.623], [0.571, 3.071, 6.41], [3.307, 9.21, 8.294], [8.0, 9.485, 10.53], [3.317, 7.934, 3.168], [6.33, 7.403, 6.983], [9.112, 8.018, 7.178], [6.37, 1.267, 11.137], [0.035, 0.169, 6.181], [6.509, 3.468, 2.061], [10.373, 10.744, 3.247], [0.782, 6.104, 3.581], [4.359, 3.636, 7.758], [6.003, 10.018, 7.563], [7.292, 8.994, 1.903], [5.117, 11.066, 2.23], [6.491, 4.3, 10.002], [3.439, 0.896, 4.399], [1.356, 1.537, 0.775], [6.419, 6.272, 1.313], [7.792, 5.033, 7.044], [9.064, 6.414, 9.887], [6.014, 0.599, 5.144], [5.458, 9.151, 4.437], [3.279, 1.025, 9.98], [8.611, 0.111, 5.318], [3.065, 3.436, 5.294], [9.934, 0.885, 0.089], [3.549, 6.511, 0.249], [0.844, 4.362, 0.635], [2.668, 0.838, 7.362], [3.501, 5.006, 2.634], [2.73, 9.432, 5.563], [9.346, 2.973, 5.453], [0.636, 6.563, 10.391], [8.596, 8.781, 4.471], [0.392, 2.453, 3.611], [0.082, 9.347, 8.897], [6.367, 6.192, 4.067], [3.278, 6.196, 8.794], [2.182, 10.459, 1.896], [9.338, 3.798, 11.206], [10.638, 9.466, 0.653], [6.2, 3.379, 5.26], [7.663, 0.714, 2.467], [6.0, 7.488, 9.767], [3.901, 2.251, 1.899], [1.751, 3.287, 9.069], [0.683, 5.832, 6.46], [9.21, 6.709, 1.515], [9.227, 5.609, 4.433], [4.679, 10.025, 10.909], [9.201, 3.225, 2.549]], "Y": [[2.273, 5.014, 10.346], [3.916, 7.955, 10.082], [10.469, 5.648, 0.109], [4.545, 4.932, 4.58], [4.615, 8.582, 6.402], [4.528, 1.927, 6.228], [5.576, 1.701, 3.143], [2.269, 4.428, 7.134], [9.485, 8.751, 2.416], [3.399, 0.481, 0.723], [5.167, 2.59, 9.718], [9.578, 1.473, 3.801], [4.456, 10.938, 8.891], [1.724, 7.346, 5.189], [1.959, 3.192, 2.163], [1.44, 10.172, 7.341], [7.14, 10.488, 3.958], [11.257, 2.516, 10.727], [7.49, 8.735, 8.436], [10.384, 1.907, 7.361], [7.996, 5.075, 2.728], [7.621, 7.373, 11.332], [9.912, 9.862, 5.991], [11.038, 4.501, 4.82], [8.521, 4.299, 9.12], [7.981, 6.884, 5.625], [6.578, 10.677, 0.517], [10.067, 10.497, 10.044], [8.129, 2.282, 0.848], [1.537, 1.525, 5.244], [7.282, 0.422, 7.063], [0.159, 11.202, 1.535], [5.534, 7.697, 2.768], [3.518, 10.242, 3.66], [4.968, 4.628, 1.001]]}}, "run_times": ["melt and quench on the learned potential PET-MAD-S 1.6 (with VASP's single points, to correct its pressure), 6 runs (100 atoms): 8,146 to 15,753 s each on 4 vCPUs (AMD EPYC).", "r²SCAN+rVV10 relaxation in VASP, 5 runs (100 atoms): 310 to 1,238 s each on 16 vCPUs (AMD EPYC, Intel Xeon).", "r²SCAN response to a field in VASP, 3 runs (100 atoms): 1,813 to 2,669 s each on 16 vCPUs (AMD EPYC, Intel Xeon).", "r²SCAN+rVV10 force constants in VASP, 3 runs (100 atoms): 886 to 940 s each on 16 vCPUs (AMD EPYC, Intel Xeon).", "r²SCAN+rVV10 elastic constants in VASP, 5 runs (100 atoms): 1,001 to 1,176 s each on 16 vCPUs (AMD EPYC, Intel Xeon).", "HSE06 levels in VASP, 3 runs (100 atoms): 365 to 639 s each on 16 vCPUs (AMD EPYC, Intel Xeon).", "r²SCAN optical spectrum in VASP, 3 runs (100 atoms): 804 to 1,278 s each on 16 vCPUs (Intel Xeon)."]}